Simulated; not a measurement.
{"formula": "PtSi3As2", "space_group": "P1", "property": "point defect", "of": {"defect": "P on As's site", "site": ["As", "1a", 0.9402, 0.5613, 0.5942]}, "method": {"name": "HSE06 supercell at one k-point, with the atoms held where r²SCAN left them after a search in PBEsol, and corrected for its size", "program": "VASP 6.6.1, with our DFT code for the band gap and the permittivities, and pydefect 0.10.1 for the correction"}, "notes": ["VASP then ran HSE06 on one of the defect's structures and on the perfect cell, with the atoms held. Those are the states that were stable in r²SCAN or might become so, and the hybrid hasn't tested any other charge. The valence-band top is the perfect cell's highest level, moved by r²SCAN's step from its k-point to the true top, and the gap of 0.8 eV is HSE06's by our DFT code. These values leave out spin–orbit coupling, which hardly changes the ground state's gap.", "An electron that might trap itself beside it wasn't sought. Only the nearest neighbours are listed, so longer bonds may be left out."], "structure": {"cell": {"a": 4.981, "b": 5.672, "c": 8.334, "alpha": 91.86, "beta": 93.25, "gamma": 108.06}, "sites": [["Pt", "1a", 0, 0, 0], ["Pt", "1a", 0.1417, 0.277, 0.428], ["Si", "1a", 0.1945, 0.7468, 0.8361], ["Si", "1a", 0.3239, 0.0518, 0.2341], ["Si", "1a", 0.4845, 0.312, 0.6563], ["Si", "1a", 0.7251, 0.6182, 0.102], ["Si", "1a", 0.8125, 0.2491, 0.1872], ["Si", "1a", 0.8188, 0.9044, 0.5021], ["As", "1a", 0.3373, 0.4081, 0.9124], ["As", "1a", 0.4394, 0.6853, 0.3144], ["As", "1a", 0.6402, 0.9866, 0.7515], ["As", "1a", 0.9402, 0.5613, 0.5942]], "relaxed_in": "r²SCAN", "starting_structure": "a calculated one from the Alexandria database"}, "values": {"host_band_gap_eV": 0.76, "stable_charges": [0], "transition_levels": []}, "ground_state": {"method": "r²SCAN", "program": "our DFT code", "energy_above_hull_meV_per_atom": 0, "magnetic_order": "none"}, "notes_on_the_results": {"notes": ["Charges from +2 to −2 were calculated, in a supercell of 48 atoms whose images lie 10.0 Å apart. There, at one mean-value k-point, away from Γ, VASP relaxed 17 defect structures with PBEsol, and then, with r²SCAN, the best at each charge that the defect held. A relaxation stops, often at its first step in the second functional, once it is predicted to gain under 4 meV more in the first or 8 meV in the second, and that gain is counted. One that runs out of steps may have up to 50 meV left. The size correction (after Kumagai and Oba) uses a static permittivity of 19 to 22 by axis. Of three sites it is on the one that is lowest at a charge of 0, by 0.06 and 0.17 eV in PBEsol. Its other charges were started only there, and on another site its levels may differ. Of the four sites that As has, only three were calculated.", "The defect is neutral at every Fermi level, with no level found in the gap. No positive state was found to be stable in the gap. No negative state was found to be stable in the gap.", "Counting from the valence-band top, the study from r²SCAN's energies, in the same gap, has no level in the gap.", "At a charge of 0, it has 3 Si at 2.28 Å and 1 Pt at 2.50 Å, where As had 3 Si at 2.36 Å and 1 Pt at 2.56 Å.", "The remaining notes are on the crystal's structure and ground state.", "At its size, the gap in r²SCAN is typically 20 to 40% too narrow, by our tests, and can be under half the real one."], "on_the_method": {"known_error": "This sort of defect wasn't checked systematically, but donors' levels deeper than 0.1 eV were 0.3 eV from measured ones on average, and anion vacancies' 0.5 eV."}}, "run_times": {"this_property": ["Our DFT code, r²SCAN single point (12 atoms, 48 k-points): 9 s on 4 vCPUs (AMD EPYC).", "Our DFT code, HSE06 single point with band energies (12 atoms, 80 k-points, bands at 9 k-points): 7.0 min on 16 vCPUs (Intel Xeon).", "Our DFT code, r²SCAN single point with band energies (12 atoms, 90 k-points, bands at 4 k-points): 41 s on 4 vCPUs (Intel Xeon).", "Our DFT code, r²SCAN DFPT Γ-point phonons, permittivity and Born charges with their ground state (12 atoms, 120 k-points, further k-points of its own for the field's response): 4.0 min on 16 vCPUs (AMD EPYC).", "pydefect, finite-size charge corrections, 12 runs: 2 to 3 s each on 4 vCPUs (AMD EPYC), summing to 26 s.", "Its runs, timed or not, include those on the perfect crystal, and the semilocal search for the defect's structures."]}}